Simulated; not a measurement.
{"formula": "SrPtAl", "space_group": "Pbcm", "property": "relaxed structure and formation energy", "method": {"name": "r²SCAN", "program": "our DFT code", "known_error": "On alloys and other crystals with few anions or none in our tests, it missed measured formation enthalpies by 0.05 eV per atom and volumes by 1.5% on average. Its competing phases and elements may have used any of our builds. Put on one zero, their energies agreed within 0.13 meV per atom in nine of ten, but about one magnetic run in fifty ended in another state."}, "notes": ["A learned potential took the relaxation's first steps, and DFT finished it. No distortion of lower symmetry was looked for, except any that an order of spins or orbitals brings, so the crystal may be unstable against one.", "The values with spin–orbit coupling rest on a further run, with no atom moved. All the others leave it out. In our tests on six compounds, our DFT code and VASP differed by 0.01 eV per atom on average in the coupling's effect on the formation energy.", "The hull is built from a list of measured and predicted phases of these elements, in the same method. Most of those were relaxed by a learned potential and then loosely by DFT, which in a few left the potential's cell as it was.", "In our tests the cohesive energies of 22 transition metals missed by 0.4 eV per atom on average, and a compound carries its elements' errors in proportion.", "The states at the Fermi level are averaged over about 0.1 eV.", "The formation energy is relative to fcc Sr (ferromagnetic in r²SCAN, unlike the real metal; the moments lower that metal by about 8 meV per Sr atom), fcc Pt and fcc Al."], "values": {"formation_energy_eV_per_atom": -0.931, "energy_above_hull_meV_per_atom": 16, "cohesive_energy_eV_per_atom": 4.62, "band_gap_eV": 0.0, "states_at_fermi_level_per_eV_per_atom": 0.41, "unenhanced_sommerfeld_coefficient_mJ_per_K2_per_mol_of_atoms": 0.97, "density_g_per_cm3": 7.48, "volume_Å3_per_atom": 22.91, "magnetic_order": "none", "formation_energy_with_spin_orbit_eV_per_atom": -0.91, "band_gap_with_spin_orbit_eV": 0.0, "states_at_fermi_level_with_spin_orbit_per_eV_per_atom": 0.41, "dimensions_of_bonding": 3, "is_polar": false, "nearest_neighbours_Å": {"Pt–Al": 2.55, "Sr–Pt": 3.21}, "neighbours": {"Sr": "5 Pt at 3.21 to 3.27 Å, 6 Al (2 at 3.31, 2 at 3.45 and 2 at 3.99 Å) and 6 Sr (2 at 3.65, 2 at 3.81 and 2 at 4.16 Å)", "Pt": "4 Al (2 at 2.55 and 2 at 2.63 Å) and 5 Sr at 3.21 to 3.27 Å", "Al": "4 Pt (2 at 2.55 and 2 at 2.63 Å), 2 Al at 2.92 Å and 6 Sr (2 at 3.31, 2 at 3.45 and 2 at 3.99 Å) [2 more Al at 3.90 Å]"}, "shortest_distances_of_other_pairs_Å": {"Pt–Pt": 3.41}, "lowest_mixture_of_other_formulas": [{"formula": "Sr3Pt3Al2", "space_group": "Pnma", "share_of_atoms": 0.667, "formation_energy_eV_per_atom": -0.96, "structure_is_by_analogy": true}, {"formula": "SrPtAl2", "space_group": "Cmcm", "share_of_atoms": 0.333, "formation_energy_eV_per_atom": -0.888, "structure_is_by_analogy": true}], "energy_above_that_mixture_meV_per_atom": 5}, "structure": {"cell": {"a": 6.211, "b": 7.576, "c": 5.841}, "sites": [["Sr", "4d", 0.1383, 0.0888, 0.25], ["Pt", "4d", 0.3603, 0.4791, 0.25], ["Al", "4c", 0.5744, 0.25, 0]], "relaxed_in": "r²SCAN", "before_relaxation": {"source": "a calculated one, made by putting other elements into a structure from the Materials Project or the Crystallography Open Database and relaxing it with the learned potential PET-OMat", "space_group": "Pbcm", "cell": {"a": 6.289, "b": 7.581, "c": 5.89}, "sites": [["Sr", "4d", 0.1389, 0.0852, 0.25], ["Pt", "4d", 0.3565, 0.4787, 0.25], ["Al", "4c", 0.5703, 0.25, 0]]}}, "notes_on_the_results": {"notes": ["The crystal lies 16 meV per atom above another structure of this formula, one from Alexandria in space group P4/nmm. That structure has a formation energy of −0.947 eV per atom and 23.4 Å³ per atom, and is listed with 6 atoms in its primitive cell. On its own mesh of k-points, that structure's gap is zero in r²SCAN.", "No lower state came from starting with parallel or opposed spins."]}, "run_times": {"relaxation_and_ground_state": ["The learned potential PET-MAD, first guess at the structure, which DFT may not use (12 atoms): 12 s on 4 vCPUs (AMD EPYC).", "Our DFT code, r²SCAN single point, 8 runs (12 atoms): from 11 s (120 k-points, light settings) to 31 s (120 k-points, spin-polarised, light settings) on 4 vCPUs (AMD EPYC), summing to 2.6 min.", "Our DFT code, r²SCAN single point, 4 runs: from 9 s (12 atoms, 336 k-points) to 20 s (24 atoms, 64 k-points, spin-polarised, light settings) on 16 vCPUs (AMD EPYC), summing to 58 s.", "Our DFT code, r²SCAN relaxation, 2 runs (12 atoms): 14 s (150 k-points, 6 steps) and 16 s (336 k-points, 4 steps) on 16 vCPUs (AMD EPYC).", "Our DFT code, r²SCAN single point with band energies (12 atoms, 160 k-points, bands at 170 k-points): 12 s on 16 vCPUs (AMD EPYC).", "Our DFT code, r²SCAN single point with density of states (12 atoms, 90 k-points, 720-point k-mesh for the density of states): 9 s on 16 vCPUs (AMD EPYC).", "Our DFT code, r²SCAN+SOC single point with density of states (12 atoms, 90 k-points, 720-point k-mesh for the density of states): 38 s on 16 vCPUs (AMD EPYC).", "Together these used 50 vCPU-minutes."]}}